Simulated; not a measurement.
{"formula": "Ag6InGa5", "space_group": "C2/m", "property": "orbital make-up of the electronic states", "method": {"name": "r²SCAN, with Löwdin's projections of the states", "program": "our DFT code", "known_error": "In our tests on 61 crystals, our DFT code and VASP agreed within 0.05 eV on a centre and 1 point on a share nine times in ten, but another choice of orbitals often changes a share by 10 to 60% of itself, and typically moves a centre by 0.1 eV, or by 0.3 for an early metal's d and 0.7 for a metal's p."}, "notes": ["Our DFT code projects the states on free atoms' orbitals, made orthogonal by Löwdin's method, and our own script averages over energy, so counts and shares are approximate.", "A shell's centre is the mean energy of the middle 80% of its filled states, over all its element's atoms, and its marks are the means around their 10% and 90% points. Its count includes its share of the bonds, so a formally empty shell has one too.", "Energies are from the Fermi level, and states are counted down to −12 eV, or −17 for In 5s, In 5p, Ga 4s and Ga 4p. A shell may have gaps between its marks, so its centre is a mean and needn't be a level. Weight in a distant band can pull a mark far out, and the centre too.", "Densities of states are of both spins, and are converged to about 5%, except beside narrow peaks and in dips. Those at the Fermi level are averaged over about 0.1 eV, so beside a steep edge they take in its tail.", "The rest of the states lies in shells that aren't named, such as most elements' outer s, or in no orbital, as between the atoms. Most metals' empty p shells aren't projected on, so their neighbours' counts and shares take in part of that weight.", "These states are calculated without spin–orbit coupling, which would split In 5p."], "values": {"filled_shells": {"Ag 4d": {"electrons_per_atom": 9.8, "centre_eV": -5.26, "lower_mark_eV": -6.4, "upper_mark_eV": -4.0}, "In 5s": {"electrons_per_atom": 1.2, "centre_eV": -5.72, "lower_mark_eV": -9.5, "upper_mark_eV": -1.2}, "In 5p": {"electrons_per_atom": 2.2, "centre_eV": -4.0, "lower_mark_eV": -8.4, "upper_mark_eV": -0.7}, "Ga 4s": {"electrons_per_atom": 1.3, "centre_eV": -5.97, "lower_mark_eV": -9.6, "upper_mark_eV": -1.2}, "Ga 4p": {"electrons_per_atom": 2.2, "centre_eV": -3.78, "lower_mark_eV": -8.1, "upper_mark_eV": -0.6}}, "states_at_the_fermi_level_per_eV_per_atom": 0.31, "mean_states_per_eV_per_atom_in_ranges_from_the_fermi_level": {"−1.5 to 0 eV": 0.33, "−0.3 to 0 eV": 0.3, "0 to 0.3 eV": 0.3, "0 to 1.5 eV": 0.29}, "shares_at_the_fermi_level_percent": {"Ga 4p": 49, "Ga 4s": 15, "Ag 4d": 9, "In 5p": 9, "In 5s": 3, "the rest": 16}, "states_at_the_fermi_level_per_eV_per_atom_of_its_element": {"Ag 4d": 0.058, "In 5s": 0.1, "In 5p": 0.32, "Ga 4s": 0.11, "Ga 4p": 0.37}}, "structure": {"cell": {"a": 4.955, "b": 9.519, "c": 9.134, "beta": 98.88}, "sites": [["Ag", "4i", 0.2528, 0, 0.7425], ["Ag", "8j", 0.2447, 0.3303, 0.7446], ["In", "2a", 0, 0, 0], ["Ga", "2d", 0, 0.5, 0.5], ["Ga", "4g", 0, 0.3289, 0], ["Ga", "4h", 0, 0.1658, 0.5]], "relaxed_in": "r²SCAN", "starting_structure": "a calculated one from the Alexandria database"}, "ground_state": {"method": "r²SCAN", "program": "our DFT code", "energy_above_hull_meV_per_atom": 70, "magnetic_order": "none"}, "notes_on_the_results": {"notes": ["Within 1.5 eV of the Fermi level the density of states, per eV and atom and averaged over about 0.1 eV, is highest (0.38) at −0.85 eV. Within 1.5 eV of the Fermi level it is lowest (0.28) at +0.95 eV."]}, "run_times": {"this_property": ["Our DFT code, r²SCAN single point with density of states (12 atoms, 256 k-points, 1,800-point k-mesh for the density of states): 69 s on 16 vCPUs (AMD EPYC)."]}}